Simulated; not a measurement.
{"formula": "Nb2CrMn", "space_group": "P4/mmm", "property": "orbital make-up of the electronic states", "method": {"name": "r²SCAN, with Löwdin's projections of the states", "program": "our DFT code", "known_error": "In our tests on 61 crystals, our DFT code and VASP agreed within 0.05 eV on a centre and 1 point on a share nine times in ten, but another choice of orbitals often changes a share by 10 to 60% of itself, and typically moves a centre by 0.1 eV, or by 0.3 for an early metal's d and 0.7 for a metal's p."}, "notes": ["Our DFT code projects the states on free atoms' orbitals, made orthogonal by Löwdin's method, and our own script averages over energy, so counts and shares are approximate.", "A shell's centre is the mean energy of the middle 80% of its filled states, over all its element's atoms, and its marks are the means around their 10% and 90% points. Its count includes its share of the bonds, so a formally empty shell has one too.", "Energies are from the Fermi level, and states are counted down to −12 eV, or −17 for Nb 4d and Cr 3d. A shell may have gaps between its marks, so its centre is a mean and needn't be a level. Weight in a distant band can pull a mark far out, and the centre too.", "Densities of states are of both spins, and are converged to about 5%, except beside narrow peaks and in dips. Those at the Fermi level are averaged over about 0.1 eV, so beside a steep edge they take in its tail.", "The rest of the states lies in shells that aren't named, such as most elements' outer s, or in no orbital, as between the atoms. Most metals' empty p shells aren't projected on, so their neighbours' counts and shares take in part of that weight.", "The remaining notes are on the crystal's structure and ground state.", "r²SCAN puts the magnetic metals Cr, Fe and Co too low in energy beside many of their compounds, so one that has been made can seem unstable, most of all where that element is among its competing phases.", "r²SCAN can give a metal moments that are too large, or that the real one lacks, and can choose the wrong order."], "structure": {"cell": {"a": 4.346, "c": 3.074}, "sites": [["Nb", "2e", 0, 0.5, 0.5], ["Cr", "1a", 0, 0, 0], ["Mn", "1c", 0.5, 0.5, 0]], "relaxed_in": "r²SCAN", "starting_structure": "a calculated one from the Alexandria database"}, "values": {"filled_shells": {"Nb 4d": {"electrons_per_atom": 4.3, "centre_eV": -2.36, "lower_mark_eV": -3.9, "upper_mark_eV": -0.8}, "Cr 3d": {"electrons_per_atom": 5.2, "centre_eV": -1.6, "lower_mark_eV": -3.4, "upper_mark_eV": -0.4}, "Mn 3d": {"electrons_per_atom": 5.9, "centre_eV": -1.67, "lower_mark_eV": -3.2, "upper_mark_eV": -0.6}}, "states_at_the_fermi_level_per_eV_per_atom": 0.49, "mean_states_per_eV_per_atom_in_ranges_from_the_fermi_level": {"−1.5 to 0 eV": 1.42, "−0.3 to 0 eV": 0.74, "0 to 0.3 eV": 0.41, "0 to 1.5 eV": 0.77}, "shares_at_the_fermi_level_percent": {"Cr 3d": 32, "Nb 4d": 26, "Mn 3d": 23, "the rest": 19}, "states_at_the_fermi_level_per_eV_per_atom_of_its_element": {"Nb 4d": 0.25, "Cr 3d": 0.63, "Mn 3d": 0.46}}, "ground_state": {"method": "r²SCAN", "program": "our DFT code", "energy_above_hull_meV_per_atom": 103, "magnetic_order": "ferromagnetic"}, "notes_on_the_results": {"notes": ["Within 1.5 eV of the Fermi level the density of states, per eV and atom and averaged over about 0.1 eV, is highest (1.99) at −1.05 eV. Within 1.5 eV of the Fermi level it is lowest (0.37) at +0.75 eV."]}, "run_times": {"this_property": ["Our DFT code, r²SCAN single point with density of states (4 atoms, 768 k-points, 4,725-point k-mesh for the density of states, spin-polarised): 64 s on 4 vCPUs (Intel Xeon)."]}}